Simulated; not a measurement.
{"property": "hyperfine couplings of a paramagnetic defect, as ESR and ENDOR would see them", "host": "θ-Al₂O₃", "formula": "Al2O3", "defect": "N on a site of O", "symbol": "N_O", "charge": 0, "spin_S": "1/2", "lies_on": "site 3 of O's 3 kinds (3 Al at a mean 1.79 Å in the crystal)", "method": "Every coupling is calculated by DFT, and not measured, in the plane-wave PAW program VASP 6.6.1 (a patched build), with the tensors as in Szász, Hornos, Marsman and Gali (Phys. Rev. B 88, 075202). Each is under its method's name: the screened hybrid HSE06; DD-PBE0, an unscreened hybrid with a share of 1/ε∞ = 0.332 of exact exchange (with ε∞ from r²SCAN in our DFT code); the meta-GGA r²SCAN; or the GGA PBEsol. With less exact exchange a trapped carrier tends to spread further. The cell has 190 sites, on r²SCAN's lattice from our DFT code, with the Γ point alone, a cutoff of 400 eV and the PAW files Al_GW, N and O. The starting structure and the spin came from an earlier search over sites, shapes and spins, in r²SCAN and HSE06 in our DFT code. HSE06 relaxed it at that spin, aiming at forces under 0.05 eV/Å. Each method was then made self-consistent at that one structure and spin, from HSE06's orbitals. The contact term includes VASP's perturbative term for the core's polarisation at N and O, which VASP finds with a GGA's potential in every method. It leaves out the frozen core's polarisation at Al. The calculation is scalar-relativistic, with no spin–orbit coupling, and so has no g shift and no orbital term. It has no vibrations either. Nuclear spins, moments and abundances are from EasySpin's table, after Stone (IAEA INDC(NDS)-0658 and 0650).", "lab_check": "For nuclei other than transition-metal guests' own, the method passed its check against 73 measured couplings of 45 centres: HSE06's median error in a coupling's size was 7%, with 65 within 30%. DD-PBE0's was 7%, r²SCAN's 10% and PBEsol's 19%. HSE06's median error in 16 measured quadrupole couplings' sizes was 8%, and 58 of 71 centres had the point group of their source's model. Signs weren't checked, and many of the measured values were read from abstracts or from others' tables. Another 8 measured centres have no finished calculation.", "known_error": "In tests in HSE06 on a few centres, the largest coupling of the atom with the most spin changed by up to 7% in a cell twice as large (5 centres, in SiC, AlN, Si₃N₄ and HfO₂), by up to 3% with a higher cutoff and finer grids (9 centres), and by under 1% when relaxed further (10). In the first two of those tests, weaker couplings changed by up to 11% and 6%. All of those were at the Γ point. For five more centres in smaller cells of InGaZnO₄, In₂O₃ and ZnO, three of them at a mean-value point, the higher cutoff and finer grids changed none by over 4%. In narrower gaps the spin reaches further, and the errors are larger: for Se⁺ in Si, in PBEsol, 512 sites on a mesh changed the nearest Si's coupling by about 20%, and a weaker one by over a factor of two. Each PAW file was tested on a few small radicals or free ions, against all-electron X2C in PySCF in the same functional, with the coupling's operator by our own code. Each isotope below has VASP's error in a for the worst test with s-like spin, and for the worst with pure p or d spin, whose a comes from polarisation alone, where there was such a test. Those errors are percentages of the all-electron HSE06 value, and a positive one lies on the side away from zero. With p or d spin, much of r²SCAN's and PBEsol's difference from HSE06 in a is this error in the core's treatment, so b and the atoms' spins compare the functionals more fairly. The field gradients weren't tested in that way. Quadrupole couplings of B, Zn, Ga, Ge and In may be somewhat off. Searching 61 defects again, with three times the random moves, found a lower state at 7 of their 183 stable charges (4%).", "definitions": "Couplings are for H = S·A·I, with the state's whole spin S, and include the sign of the isotope's magnetic moment. The isotropic part a is the contact term. The axial part b is half of the dipolar principal value of largest size, so an axial tensor has a + 2b along its axis and a − b across it. At g = 2, 28.0 MHz splits a line by 1 mT. Vzz is the electric field gradient's principal value of largest size, and η is |Vxx − Vyy|/|Vzz|. In the methods other than HSE06, b and Vzz are from the principal values whose axes lie nearest to HSE06's. An atom's spin is the net spin, in electrons, of all the space that is nearer to it than to any other atom, so a vacancy's is shared among its neighbours. The parts by angular momentum are those within its PAW sphere, which misses much of a diffuse orbital and can take in some of a neighbour's. Places are in Å from the defect's middle. They and the axes are in the Cartesian frame of the primitive cell below. A small v is a vacancy.", "notes": ["The quadrupole coupling of Al may be somewhat too small, through its PAW file."], "structure_in_HSE06": {"in_words": "One N lies on a 3-fold site of O, with 3 Al at 1.82 to 1.91 Å.", "atoms_as_element_x_y_z_spin": ["N 0.00 0.00 0.00 0.85", "Al -0.99 -1.50 -0.32 0.00", "Al -0.99 1.50 -0.32 0.00", "Al 1.88 0.00 0.30 0.00", "O -0.54 0.00 2.55 0.05"]}, "spin_on_all_atoms_by_element": {"HSE06": {"Al": 0.01, "N": 0.85, "O": 0.14}, "DD-PBE0": {"Al": 0.0, "N": 0.87, "O": 0.13}, "r²SCAN": {"Al": 0.0, "N": 0.84, "O": 0.16}, "PBEsol": {"Al": 0.01, "N": 0.78, "O": 0.21}}, "isotopes": {"¹⁴N": {"I": "1", "γ/2π_MHz/T": 3.078, "Q_barn": 0.02044, "natural_abundance_percent": 99.632, "tests_on_radicals": {"with s-like spin": {"all_electron_a_in_HSE06_MHz": 127, "VASP's_error_percent": {"HSE06": 2, "r²SCAN": 13, "PBEsol": 5}}, "with pure p spin": {"all_electron_a_in_HSE06_MHz": 26.2, "VASP's_error_percent": {"HSE06": 6, "r²SCAN": 67, "PBEsol": 22}}, "VASP's_error_in_b_in_HSE06_percent": 3}}, "¹⁷O": {"I": "5/2", "γ/2π_MHz/T": -5.774, "Q_barn": -0.0256, "natural_abundance_percent": 0.038, "tests_on_radicals": {"with s-like spin": {"all_electron_a_in_HSE06_MHz": -275, "VASP's_error_percent": {"HSE06": 3, "r²SCAN": 15, "PBEsol": 6}}, "with pure p spin": {"all_electron_a_in_HSE06_MHz": -58.8, "VASP's_error_percent": {"HSE06": 5, "r²SCAN": 69, "PBEsol": 19}}, "VASP's_error_in_b_in_HSE06_percent": 2}}, "²⁷Al": {"I": "5/2", "γ/2π_MHz/T": 11.103, "Q_barn": 0.1466, "natural_abundance_percent": 100.0, "tests_on_radicals": {"with s-like spin": {"all_electron_a_in_HSE06_MHz": 640, "VASP's_error_percent": {"HSE06": -1, "r²SCAN": -5, "PBEsol": 0}}, "with pure p spin": {"all_electron_a_in_HSE06_MHz": -118, "VASP's_error_percent": {"HSE06": 4, "r²SCAN": 11, "PBEsol": -4}}, "VASP's_error_in_b_in_HSE06_percent": 0}}}, "about_the_shells": "No symmetry was imposed on the runs. The approximate point group has those of the crystal's operations that keep the nearby atoms within 0.07 Å (0.2 Å in a flexible network, if its bonds match), and the main spins and their couplings within 15%, in HSE06 or on a mesh if one was run. Spins and tensors are averaged over it, since the supercell and its k-point often have less symmetry than the defect. Where they split like nuclei by more than that, the group found is too low. A shell is the nuclei of one element that lie about as far from the defect's middle and whose principal values match within about 5% of the largest, by symmetry or by chance. Its values are their mean, and its place, neighbours and axis are those of one of them. Only the defect's own atoms, those with the most spin and the most strongly coupled are given, and none that lies nearly as close to the defect's image in the next cell. The values are for one frozen structure, whose spin can be gathered on fewer atoms than ESR finds. A real centre that hops or tunnels between like distortions shows their average, and one on another of the host's sites may differ.", "approximate_point_group": "Cs", "shells": [{"nucleus": "¹⁴N", "count": 1, "role": "the defect's own and the one with the most spin in HSE06", "place_Å": "0.00 0.00 0.00", "neighbours": "3 Al at 1.82 to 1.91 Å", "spin_on_each_atom": {"HSE06": 0.853, "DD-PBE0": 0.866, "r²SCAN": 0.839, "PBEsol": 0.779}, "spin_in_its_sphere_in_HSE06": {"s": 0.019, "p": 0.545}, "isotropic_a_MHz": {"HSE06": 24.0, "DD-PBE0": 25.9, "r²SCAN": 48.4, "PBEsol": 18.6}, "core's_part_of_a_in_HSE06_MHz": -39.2, "axial_b_MHz": {"HSE06": 39.8, "DD-PBE0": 40.2, "r²SCAN": 39.8, "PBEsol": 36.3}, "principal_values_in_HSE06_MHz": [104, -15.9, -15.7], "axis_of_b_in_HSE06": "-0.24 0.00 0.97", "quadrupole_coupling_eQVzz/h_MHz": {"HSE06": 5.63, "DD-PBE0": 5.71, "r²SCAN": 5.54, "PBEsol": 5.15}, "η_in_HSE06": 0.1}, {"nucleus": "¹⁷O", "count": 1, "place_Å": "-0.54 0.00 2.55", "from_the_nearest_atom_with_the_most_spin_Å": 2.61, "neighbours": "3 Al at 1.76 to 1.88 Å", "spin_on_each_atom": {"HSE06": 0.054, "DD-PBE0": 0.05, "r²SCAN": 0.061, "PBEsol": 0.079}, "spin_in_its_sphere_in_HSE06": {"s": 0.003, "p": 0.045}, "isotropic_a_MHz": {"HSE06": -22.1, "DD-PBE0": -22.9, "r²SCAN": -25.0, "PBEsol": -18.8}, "core's_part_of_a_in_HSE06_MHz": 7.54, "axial_b_MHz": {"HSE06": -9.57, "DD-PBE0": -8.88, "r²SCAN": -10.8, "PBEsol": -12.9}, "principal_values_in_HSE06_MHz": [-41.2, -12.6, -12.5], "axis_of_b_in_HSE06": "-0.21 0.00 0.98", "quadrupole_coupling_eQVzz/h_MHz": {"HSE06": 3.13, "DD-PBE0": 3.23, "r²SCAN": 2.89, "PBEsol": 2.49}, "η_in_HSE06": 0.38}, {"nucleus": "²⁷Al", "count": 2, "place_Å": "-0.99 -1.50 -0.32", "from_the_nearest_atom_with_the_most_spin_Å": 1.82, "neighbours": "3 O at 1.75 to 1.79 Å and 1 N at 1.82 Å", "spin_on_each_atom": {"HSE06": 0.005, "DD-PBE0": 0.005, "r²SCAN": 0.002, "PBEsol": 0.005}, "spin_in_its_sphere_in_HSE06": {"s": -0.004, "p": -0.004, "d": 0.005}, "isotropic_a_MHz": {"HSE06": -34.4, "DD-PBE0": -35.8, "r²SCAN": -36.6, "PBEsol": -30.8}, "axial_b_MHz": {"HSE06": -0.86, "DD-PBE0": -0.83, "r²SCAN": -0.7, "PBEsol": -0.91}, "principal_values_in_HSE06_MHz": [-36.2, -34.0, -33.1], "axis_of_b_in_HSE06": "0.77 -0.61 0.18", "quadrupole_coupling_eQVzz/h_MHz": {"HSE06": 5.77, "DD-PBE0": 5.8, "r²SCAN": 5.59, "PBEsol": 5.74}, "η_in_HSE06": 0.28}, {"nucleus": "²⁷Al", "count": 1, "place_Å": "1.88 0.00 0.30", "from_the_nearest_atom_with_the_most_spin_Å": 1.91, "neighbours": "5 O at 1.88 to 2.02 Å and 1 N at 1.91 Å", "spin_on_each_atom": {"HSE06": -0.001, "DD-PBE0": -0.002, "r²SCAN": -0.003, "PBEsol": -0.001}, "spin_in_its_sphere_in_HSE06": {"s": -0.003, "p": -0.004, "d": 0.001}, "isotropic_a_MHz": {"HSE06": -29.2, "DD-PBE0": -30.3, "r²SCAN": -30.8, "PBEsol": -26.7}, "axial_b_MHz": {"HSE06": 0.79, "DD-PBE0": 0.76, "r²SCAN": 0.62, "PBEsol": 0.81}, "principal_values_in_HSE06_MHz": [-30.3, -29.7, -27.7], "axis_of_b_in_HSE06": "0.86 0.00 0.51", "quadrupole_coupling_eQVzz/h_MHz": {"HSE06": -7.25, "DD-PBE0": -7.28, "r²SCAN": -7.17, "PBEsol": -7.28}, "η_in_HSE06": 0.62}, {"nucleus": "¹⁷O", "count": 1, "place_Å": "0.79 0.00 -2.79", "from_the_nearest_atom_with_the_most_spin_Å": 2.9, "neighbours": "3 Al at 1.76 to 1.88 Å", "spin_on_each_atom": {"HSE06": 0.021, "DD-PBE0": 0.02, "r²SCAN": 0.023, "PBEsol": 0.028}, "spin_in_its_sphere_in_HSE06": {"s": 0.001, "p": 0.016}, "isotropic_a_MHz": {"HSE06": -3.78, "DD-PBE0": -4.23, "r²SCAN": -4.58, "PBEsol": -2.05}, "core's_part_of_a_in_HSE06_MHz": 2.8, "axial_b_MHz": {"HSE06": -3.71, "DD-PBE0": -3.53, "r²SCAN": -4.25, "PBEsol": -4.69}, "principal_values_in_HSE06_MHz": [-11.2, -0.08, -0.06], "axis_of_b_in_HSE06": "-0.24 0.00 0.97", "quadrupole_coupling_eQVzz/h_MHz": {"HSE06": 3.71, "DD-PBE0": 3.74, "r²SCAN": 3.53, "PBEsol": 3.39}, "η_in_HSE06": 0.33}, {"nucleus": "¹⁷O", "count": 2, "place_Å": "-1.36 -1.47 -2.03", "from_the_nearest_atom_with_the_most_spin_Å": 2.85, "neighbours": "3 Al at 1.75 to 1.87 Å", "spin_on_each_atom": {"HSE06": 0.011, "DD-PBE0": 0.01, "r²SCAN": 0.012, "PBEsol": 0.015}, "spin_in_its_sphere_in_HSE06": {"p": 0.009}, "isotropic_a_MHz": {"HSE06": -2.15, "DD-PBE0": -2.36, "r²SCAN": -2.5, "PBEsol": -1.15}, "core's_part_of_a_in_HSE06_MHz": 1.57, "axial_b_MHz": {"HSE06": -2.27, "DD-PBE0": -2.16, "r²SCAN": -2.57, "PBEsol": -2.74}, "principal_values_in_HSE06_MHz": [-6.68, 0.13, 0.11], "axis_of_b_in_HSE06": "0.67 0.50 0.55", "quadrupole_coupling_eQVzz/h_MHz": {"HSE06": 2.95, "DD-PBE0": 2.96, "r²SCAN": 2.78, "PBEsol": 2.69}, "η_in_HSE06": 0.14}, {"nucleus": "¹⁷O", "count": 2, "place_Å": "2.18 -1.47 -0.84", "from_the_nearest_atom_with_the_most_spin_Å": 2.76, "neighbours": "3 Al at 1.75 to 1.88 Å", "spin_on_each_atom": {"HSE06": 0.011, "DD-PBE0": 0.01, "r²SCAN": 0.013, "PBEsol": 0.017}, "spin_in_its_sphere_in_HSE06": {"p": 0.009}, "isotropic_a_MHz": {"HSE06": -1.73, "DD-PBE0": -1.91, "r²SCAN": -2.03, "PBEsol": -0.88}, "core's_part_of_a_in_HSE06_MHz": 1.6, "axial_b_MHz": {"HSE06": -2.31, "DD-PBE0": -2.15, "r²SCAN": -2.65, "PBEsol": -3.12}, "principal_values_in_HSE06_MHz": [-6.36, 0.6, 0.56], "axis_of_b_in_HSE06": "0.87 -0.48 -0.13", "quadrupole_coupling_eQVzz/h_MHz": {"HSE06": 2.97, "DD-PBE0": 2.99, "r²SCAN": 2.8, "PBEsol": 2.69}, "η_in_HSE06": 0.15}, {"nucleus": "¹⁷O", "count": 2, "place_Å": "-2.26 -1.47 0.94", "from_the_nearest_atom_with_the_most_spin_Å": 2.86, "neighbours": "4 Al at 1.79 to 2.00 Å", "spin_on_each_atom": {"HSE06": 0.005, "DD-PBE0": 0.005, "r²SCAN": 0.005, "PBEsol": 0.006}, "spin_in_its_sphere_in_HSE06": {"p": 0.004}, "isotropic_a_MHz": {"HSE06": -0.86, "DD-PBE0": -0.97, "r²SCAN": -0.97, "PBEsol": -0.23}, "core's_part_of_a_in_HSE06_MHz": 0.7, "axial_b_MHz": {"HSE06": -1.27, "DD-PBE0": -1.23, "r²SCAN": -1.37, "PBEsol": -1.39}, "principal_values_in_HSE06_MHz": [-3.39, 0.43, 0.39], "axis_of_b_in_HSE06": "0.83 0.53 -0.19", "quadrupole_coupling_eQVzz/h_MHz": {"HSE06": -0.93, "DD-PBE0": -0.93, "r²SCAN": -0.88, "PBEsol": -0.86}, "η_in_HSE06": 0.37}], "agreement_between_methods": {"about": "Each is against HSE06. The overlap is 1 − Σ|s − s′|/Σ(|s| + |s′|) over all atoms, and is 1 where their spins are the same. The counts and the mean are over the shells above that have a principal value of 5 MHz or more in HSE06, and the mean is of the changes' sizes, in the principal value whose axis lies nearest to that of HSE06's largest.", "DD-PBE0": {"overlap_of_the_atoms'_spins": 0.99, "shells_with_the_same_sign_of_a": "7 of 7", "same_strongest_shell": true, "mean_change_in_the_largest_principal_value_percent": 2}, "r²SCAN": {"overlap_of_the_atoms'_spins": 0.98, "shells_with_the_same_sign_of_a": "7 of 7", "same_strongest_shell": true, "mean_change_in_the_largest_principal_value_percent": 13}, "PBEsol": {"overlap_of_the_atoms'_spins": 0.93, "shells_with_the_same_sign_of_a": "7 of 7", "same_strongest_shell": true, "mean_change_in_the_largest_principal_value_percent": 8}}, "host_crystal": {"space_group": "C2/m", "primitive_cell_Å": ["0.0000 2.9100 0.0000", "-1.3533 0.0000 5.4554", "5.9045 -1.4550 -0.0128"], "supercell_matrix": [[4, -1, 0], [1, -1, -2], [3, 2, 1]], "nearest_image_Å": 12.9}, "run_times": ["a rough start in PBEsol or PBEsol+U, an HSE06 relaxation, and the couplings in HSE06 and then in the three other methods, in VASP (190 atoms): 2,857 s on 16 vCPUs (AMD EPYC)."]}